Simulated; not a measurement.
{"material": "amorphous SiO₂/largely crystalline HfO₂ with an oxide layer of 50% Lu and 50% P", "family": "dipole layers between amorphous silica and largely crystalline hafnia", "design": {"dopant": "P", "codopant": "Lu", "share": 50}, "added_cations_1e14_per_cm2": {"Lu": 3.63, "P": 3.63}, "method": "Learned potentials made this structure. NEP89 quenched the two films, and PET-MAD relaxed them, and then, with every mass set to 25 u, melted the middle of the stack at 5000 K, held it at 3200 K for 4.5 ps, cooled it to 1400 K in 9 ps and then to 100 K, and relaxed it. r²SCAN at 500 eV (PAW, Γ point, dipole correction) then relaxed it for up to 12 steps, towards 0.12 eV/Å. Atoms tagged 0 stayed where the potentials put them, and those tagged 2 moved as one body. The undoped stacks' and crystalline oxides' values were calculated beforehand in the DFT code, with the same PAW files. A threshold shift is the vacuum step of a blank, which is the same stack with a layer of HfO₂, less this stack's. In trials with P alone, no chain of bonds joined the silica to the hafnia in 3 of 16 cells. The shift of such a cell is that of two separate faces with the oxide between them, and not of a bonded gate stack.", "check_against_measurements": "This method missed its check: for six elements, differences between mean shifts were 0.32 V off, where 0.25 was allowed and predicting no change gives 0.44. That supports a large change's direction, and not its size. The other quantities are unchecked. No measured shift was compared for Lu. No measured shift was compared for P.", "limits": "There is no silicon channel, gate metal or fixed charge, and the layer was put at the interface by hand. The potentials have no explicit long-range electrostatics. PET-MAD's energies favour large dipoles more than r²SCAN's do, so it probably exaggerates differences between layers. The slab's free faces can set its gap. The melt's height is fixed by an assumed volume for each oxide, which the added thickness mostly repeats.", "note": "This is one small glass. Its step scatters from glass to glass by 0.6 to 1.2 V, depending on the layer, so only the mean of many is a prediction. A state's shares are as the DFT code divides it among the atoms, and another division would give other shares.", "zero_of_the_shifts": "The blank only adds HfO₂ to HfO₂, which should shift nothing, yet its vacuum step lies 0.26 ± 0.05 V from that of the stack with no layer, for an unknown cause. So the zero of these shifts is unsure by about that much, and those from the blank were mostly more negative than the measured ones.", "threshold_shift_of_all_cells_V": {"mean": -0.295, "standard_error": 0.094, "cells": 126, "mean_from_the_stack_with_no_layer": -0.034}, "r2SCAN": {"vacuum_step_hafnia_less_silica_eV": -1.687, "slab_gap_eV": 4.335, "highest_filled_state_shares": {"O": 0.96, "Si": 0.01, "Hf": 0.01, "Lu": 0.01, "P": 0.01}, "lowest_empty_state_shares": {"O": 0.4, "Si": 0.0, "Hf": 0.6, "Lu": 0.0, "P": 0.0}, "threshold_shift_V": 0.348, "largest_force_left_eV_per_angstrom": 0.2, "dopants": {"Lu": {"effective_coordination_number": 5.03, "oxygen_bond_angstrom": 2.203, "share_of_its_oxygens_on_Si": 0.39, "share_of_its_oxygens_on_Hf": 0.5}, "P": {"effective_coordination_number": 3.93, "oxygen_bond_angstrom": 1.541, "share_of_its_oxygens_on_Si": 0.25, "share_of_its_oxygens_on_Hf": 0.5}}, "Si_O_Si_bridges": 43, "oxygens_on_one_Si": 10, "O_O_bonds": 0}, "structure_from_the_learned_potentials": {"cell_angstrom": [10.5, 10.5, 30.0], "elements": "O Si O O O O Si O O O Si O O O Si O O Si O Si O Si O O O Si O Si Si O Si Si O O O O Si O O O O O Si O O O O O Si Si Si Si O O O O O O O O Si O O Si Si Si O O Si O Si O Hf O O O Hf Hf Hf O O O Hf Hf O O O Hf Hf O O Hf O O O O Hf O O Hf Hf Hf O O O O O O Hf O Hf O O O O O Hf O Hf Hf O Hf O Hf O O O O O O Hf O Hf O O O O O Hf Hf O O O O Lu O Lu O O O P P O O O O O O O O O Lu O Lu O P O P", "tags": "101011110110010110111010100010111101110000100001001010100100000101101100222222211122122112121111122112221122211121212121212121212211221212111211111111111111111111111111", "positions_angstrom": [[7.247, 2.897, 13.842], [9.276, 6.598, 8.948], [9.801, 1.639, 15.456], [2.996, 5.014, 5.232], [9.485, 1.909, 10.12], [1.674, 0.001, 10.847], [2.003, 6.321, 15.953], [10.359, 0.476, 12.704], [1.563, 6.036, 6.962], [8.648, 6.311, 10.398], [1.248, 0.961, 12.105], [9.256, 2.443, 7.516], [2.486, 1.594, 8.956], [9.197, 8.667, 13.318], [8.118, 1.306, 7.405], [8.452, 10.245, 11.052], [3.705, 5.075, 12.704], [5.619, 5.34, 8.503], [4.114, 0.896, 11.022], [2.973, 0.429, 9.969], [8.039, 5.24, 14.999], [3.418, 9.474, 7.486], [5.639, 4.842, 14.352], [8.483, 7.932, 8.43], [5.282, 1.216, 13.316], [4.455, 5.193, 5.934], [5.246, 6.572, 5.572], [1.819, 4.564, 6.299], [6.839, 1.598, 12.99], [4.248, 5.209, 7.592], [4.022, 0.523, 12.599], [0.124, 3.028, 10.28], [9.99, 4.083, 16.056], [9.949, 4.21, 11.185], [0.328, 7.123, 8.895], [2.193, 5.332, 10.867], [8.959, 10.076, 12.643], [1.066, 3.198, 14.411], [0.644, 3.569, 8.803], [4.739, 2.2, 7.649], [10.146, 8.079, 6.521], [4.772, 8.794, 6.91], [8.942, 5.417, 11.69], [6.522, 4.073, 7.983], [7.016, 1.912, 6.371], [3.622, 9.763, 9.088], [6.17, 6.789, 8.03], [7.073, 1.897, 11.399], [5.922, 2.996, 6.892], [5.887, 7.631, 6.657], [8.046, 1.156, 10.32], [8.675, 8.676, 7.005], [4.02, 9.392, 12.799], [8.685, 10.321, 7.053], [1.192, 2.502, 11.431], [0.257, 4.085, 6.196], [2.465, 3.141, 6.82], [9.929, 5.981, 12.818], [2.119, 8.528, 7.339], [7.323, 1.287, 8.82], [10.026, 3.853, 7.649], [3.101, 0.407, 6.753], [5.366, 3.873, 5.632], [3.716, 5.706, 11.094], [0.922, 7.451, 7.401], [7.142, 4.504, 13.895], [7.537, 5.017, 12.385], [9.201, 5.213, 8.05], [4.323, 5.672, 14.107], [4.957, 5.299, 10.047], [3.167, 1.871, 7.5], [7.318, 8.254, 6.167], [9.879, 2.489, 23.239], [8.524, 9.492, 24.7], [3.274, 5.988, 24.709], [8.524, 5.988, 24.701], [9.892, 5.987, 23.232], [7.222, 4.236, 24.338], [9.892, 9.49, 23.23], [9.692, 5.963, 21.102], [7.036, 0.515, 18.582], [9.697, 9.549, 21.1], [1.977, 7.738, 24.339], [7.229, 7.739, 24.33], [2.01, 6.141, 20.645], [8.466, 0.752, 22.749], [6.074, 2.49, 24.767], [0.29, 2.498, 18.88], [8.524, 7.768, 20.601], [3.216, 4.231, 22.758], [2.626, 7.845, 16.234], [1.969, 0.74, 24.346], [9.705, 4.517, 18.971], [4.1, 9.348, 17.597], [7.151, 2.434, 20.566], [3.266, 5.484, 15.301], [5.683, 9.604, 19.269], [0.822, 2.489, 24.769], [5.745, 4.236, 22.954], [8.263, 4.276, 17.077], [3.203, 4.327, 20.626], [4.64, 5.989, 23.237], [0.496, 4.236, 22.956], [6.084, 5.994, 24.759], [1.589, 3.914, 19.563], [9.692, 2.504, 20.907], [3.228, 7.741, 22.755], [5.744, 0.743, 22.954], [4.627, 2.49, 23.246], [8.984, 2.544, 17.946], [3.204, 0.686, 20.674], [4.483, 5.94, 21.113], [6.085, 9.487, 24.76], [9.66, 0.441, 18.906], [5.754, 7.74, 22.943], [1.536, 1.096, 19.688], [7.222, 0.741, 24.338], [7.175, 9.489, 20.703], [4.639, 9.49, 23.238], [0.59, 9.608, 19.423], [3.265, 2.492, 24.727], [3.294, 7.734, 20.647], [8.466, 4.23, 22.75], [8.398, 4.226, 20.573], [0.832, 5.992, 24.763], [4.923, 7.694, 19.373], [3.273, 9.492, 24.711], [3.993, 2.524, 21.153], [0.496, 0.743, 22.955], [3.214, 0.752, 22.76], [5.769, 5.881, 19.298], [4.53, 4.298, 19.08], [1.971, 4.236, 24.345], [8.516, 2.49, 24.718], [2.018, 9.374, 20.814], [0.506, 7.739, 22.946], [7.227, 6.127, 20.651], [8.479, 7.741, 22.745], [8.299, 0.734, 20.477], [0.638, 5.927, 19.179], [4.496, 9.526, 21.075], [0.832, 9.486, 24.762], [6.875, 2.739, 16.741], [7.159, 4.378, 18.874], [8.225, 1.032, 16.791], [7.537, 8.13, 18.623], [5.929, 2.502, 18.759], [1.11, 2.467, 16.96], [10.17, 7.765, 19.294], [7.813, 0.41, 13.5], [7.658, 7.348, 17.267], [2.729, 8.743, 17.498], [2.377, 7.838, 18.741], [0.936, 6.412, 14.755], [1.442, 5.783, 17.349], [4.02, 7.318, 11.42], [6.259, 8.313, 12.22], [4.575, 0.823, 19.239], [6.415, 6.405, 17.303], [8.881, 6.394, 17.241], [2.543, 0.984, 13.113], [1.256, 4.764, 12.856], [7.839, 8.297, 16.096], [9.348, 7.047, 14.641], [1.546, 9.722, 17.535], [4.85, 8.091, 12.52], [4.592, 7.266, 13.849], [0.28, 2.806, 15.681]]}, "structure_after_r2SCAN": {"cell_angstrom": [10.5, 10.5, 30.0], "elements": "O Si O O O O Si O O O Si O O O Si O O Si O Si O Si O O O Si O Si Si O Si Si O O O O Si O O O O O Si O O O O O Si Si Si Si O O O O O O O O Si O O Si Si Si O O Si O Si O Hf O O O Hf Hf Hf O O O Hf Hf O O O Hf Hf O O Hf O O O O Hf O O Hf Hf Hf O O O O O O Hf O Hf O O O O O Hf O Hf Hf O Hf O Hf O O O O O O Hf O Hf O O O O O Hf Hf O O O O Lu O Lu O O O P P O O O O O O O O O Lu O Lu O P O P", "tags": "101011110110010110111010100010111101110000100001001010100100000101101100222222211122122112121111122112221122211121212121212121212211221212111211111111111111111111111111", "positions_angstrom": [[7.467, 2.961, 13.924], [9.276, 6.598, 8.948], [10.489, 2.481, 15.073], [2.996, 5.014, 5.232], [9.28, 2.418, 10.211], [1.779, -0.038, 10.909], [2.578, 7.209, 15.563], [10.475, 0.648, 12.749], [1.563, 6.036, 6.962], [8.677, 6.313, 10.4], [1.366, 1.023, 12.088], [9.256, 2.443, 7.516], [2.486, 1.594, 8.956], [9.346, 8.826, 13.013], [8.118, 1.306, 7.405], [8.671, 10.534, 10.932], [4.048, 5.539, 12.61], [5.619, 5.34, 8.503], [4.174, 0.979, 10.998], [3.02, 0.448, 9.976], [8.376, 5.556, 14.83], [3.418, 9.474, 7.486], [5.929, 4.982, 14.276], [8.483, 7.932, 8.43], [5.365, 1.4, 13.342], [4.455, 5.193, 5.934], [5.246, 6.572, 5.572], [1.819, 4.564, 6.299], [6.925, 1.73, 13.0], [4.248, 5.209, 7.592], [4.134, 0.668, 12.594], [0.19, 3.167, 10.322], [10.73, 4.947, 15.583], [10.392, 4.503, 11.219], [0.328, 7.123, 8.895], [2.504, 5.877, 10.747], [9.081, 10.287, 12.508], [1.838, 3.886, 14.051], [0.644, 3.569, 8.803], [4.739, 2.2, 7.649], [10.146, 8.079, 6.521], [4.772, 8.794, 6.91], [9.186, 5.524, 11.69], [6.522, 4.073, 7.983], [7.016, 1.912, 6.371], [3.622, 9.763, 9.088], [6.17, 6.789, 8.03], [7.005, 2.015, 11.403], [5.922, 2.996, 6.892], [5.887, 7.631, 6.657], [8.028, 1.385, 10.309], [8.675, 8.676, 7.005], [4.238, 9.533, 12.816], [8.685, 10.321, 7.053], [1.274, 2.45, 11.279], [0.257, 4.085, 6.196], [2.465, 3.141, 6.82], [10.114, 6.305, 12.729], [2.119, 8.528, 7.339], [7.323, 1.287, 8.82], [10.026, 3.853, 7.649], [3.101, 0.407, 6.753], [5.366, 3.873, 5.632], [4.044, 6.083, 11.017], [0.922, 7.451, 7.401], [7.45, 4.596, 13.922], [7.859, 4.931, 12.371], [9.201, 5.213, 8.05], [4.843, 6.08, 13.932], [5.158, 5.361, 10.062], [3.167, 1.871, 7.5], [7.318, 8.254, 6.167], [10.806, 3.376, 22.804], [9.451, 10.38, 24.265], [4.2, 6.876, 24.274], [9.45, 6.876, 24.266], [10.819, 6.875, 22.797], [8.149, 5.124, 23.904], [10.818, 10.377, 22.796], [10.59, 6.83, 20.663], [7.885, 1.37, 18.233], [10.586, 10.417, 20.687], [2.904, 8.626, 23.904], [8.156, 8.627, 23.896], [2.879, 7.02, 20.234], [9.392, 1.64, 22.314], [7.001, 3.378, 24.332], [1.081, 3.333, 18.491], [9.369, 8.663, 20.184], [4.142, 5.118, 22.323], [3.261, 8.711, 15.778], [2.896, 1.628, 23.912], [10.481, 5.345, 18.559], [4.957, 10.097, 17.052], [8.019, 3.3, 20.185], [3.822, 6.247, 15.148], [6.53, 10.446, 18.866], [1.748, 3.376, 24.334], [6.671, 5.124, 22.52], [9.014, 5.011, 16.772], [4.03, 5.203, 20.199], [5.566, 6.876, 22.802], [1.423, 5.124, 22.521], [7.011, 6.881, 24.324], [2.385, 4.793, 19.174], [10.559, 3.378, 20.494], [4.155, 8.628, 22.32], [6.67, 1.63, 22.52], [5.554, 3.378, 22.811], [9.784, 3.306, 17.511], [4.06, 1.569, 20.245], [5.346, 6.806, 20.698], [7.012, 10.375, 24.326], [10.546, 1.3, 18.546], [6.681, 8.628, 22.508], [2.396, 1.981, 19.282], [8.149, 1.629, 23.903], [8.047, 10.347, 20.304], [5.566, 10.378, 22.804], [1.475, 10.465, 18.988], [4.192, 3.379, 24.292], [4.125, 8.622, 20.224], [9.393, 5.117, 22.315], [9.221, 5.09, 20.179], [1.759, 6.88, 24.328], [5.731, 8.58, 18.987], [4.2, 10.379, 24.276], [4.935, 3.402, 20.666], [1.422, 1.631, 22.521], [4.141, 1.64, 22.325], [6.583, 6.763, 18.937], [5.311, 5.212, 18.654], [2.898, 5.123, 23.91], [9.443, 3.378, 24.283], [2.89, 10.262, 20.403], [1.433, 8.627, 22.511], [8.099, 7.001, 20.266], [9.406, 8.628, 22.31], [9.174, 1.593, 20.069], [1.405, 6.77, 18.865], [5.378, 10.426, 20.657], [1.758, 10.374, 24.327], [7.553, 3.548, 16.497], [7.928, 5.239, 18.525], [8.845, 1.853, 16.318], [8.29, 8.936, 18.245], [6.648, 3.358, 18.472], [1.842, 3.325, 16.573], [10.967, 8.648, 18.85], [7.961, 0.568, 13.44], [8.273, 8.19, 16.871], [3.541, 9.606, 17.028], [3.191, 8.745, 18.312], [1.544, 7.202, 14.31], [1.948, 6.772, 16.956], [4.521, 7.655, 11.204], [6.535, 9.112, 11.804], [5.356, 1.613, 18.742], [6.999, 7.324, 16.926], [9.452, 7.167, 16.762], [2.648, 1.081, 13.111], [1.617, 5.506, 12.677], [8.468, 9.143, 15.724], [9.823, 7.472, 14.452], [2.425, 10.66, 17.11], [5.299, 8.502, 12.275], [5.503, 7.518, 13.5], [0.999, 3.62, 15.305]]}, "run_times": ["melt and quench of 2 cells with the learned potential PET-MAD, 64 runs (168 atoms): 2,691 to 5,800 s each on 4 vCPUs (AMD EPYC, Intel Xeon).", "r²SCAN relaxation, 128 runs (168 atoms): 142 to 1,393 s each on 16 vCPUs (AMD EPYC, Intel Xeon).", "HSE06 single point, 4 runs (168 atoms): 432 to 876 s each on 16 vCPUs (AMD EPYC, Intel Xeon)."]}